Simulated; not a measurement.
{"formula": "Mn3Al2B2", "space_group": "Cmmm", "property": "surface energy and work function", "of": {"face": "(0 1 0)", "terminations": ["half a plane of Al, with Mn at 1.47 Å beneath it as cut", "half a plane of Al, with Mn at 1.58 Å beneath it as cut"]}, "method": {"name": "r²SCAN on a slab", "program": "dft", "known_error": "In our r²SCAN tests on four faces of Fe and Ni, work functions were 0.25 to 1.0 eV too low, and Fe's mean surface energy matched measurement; other magnets' are untested."}, "notes": ["The slab was started in the crystal's magnetic order, and no other was tried at the face.", "The surface stress is rough: in our test on one face of a metal, it went from 0.8 to 1.9 N/m with the mesh and the thickness.", "The moments are sizes, for each element's outermost atoms, however deep those lie. Each is within a sphere whose radius is about 0.4 of its atom's shortest bond, so a change in that bond at the face changes the value by that alone.", "The cut leaves half of one plane on each side, and a face that ends in a whole plane can have very different values.", "The cut breaks 44.3 Mn–Al (2.59 to 2.65 Å), 11.1 Mn–Mn (3.06 Å), 5.5 Al–Al (2.95 Å) and 5.5 Al–B (2.30 Å) bonds per nm², for the two new faces together.", "The slab's two sides differ, so its energy and stress are their means, and any pair of numbers is in the order of the terminations.", "The slab is bare and stoichiometric. A learned potential (PET-OMat) chose its cut and starting positions, from which r²SCAN relaxed it, with its middle held. A reconstruction may have been missed, and no other thickness was tried.", "The remaining notes are on the crystal's structure and ground state.", "r²SCAN can give a metal moments that are too large, or that the real one lacks, and can choose the wrong order."], "values": {"mean_surface_energy_J_per_m2": 1.8, "work_function_eV": [4.04, 4.05], "mean_tensile_surface_stress_averaged_over_directions_N_per_m": 2.6, "outer_atoms_move_out_from_slab_middle_A": [{"Al": -0.08}, {"Al": -0.02}], "moment_within_spheres_of_topmost_atoms_μB": [{"Mn": {"least": 3.01, "greatest": 3.77}}, {"Mn": {"least": 2.72, "greatest": 3.34}}], "their_moment_within_spheres_in_the_crystal_μB": [{"Mn": 2.97}, {"Mn": 2.75}]}, "structure": {"cell": {"a": 2.958, "b": 16.935, "c": 3.052}, "sites": [["Mn", "2a", 0, 0, 0], ["Mn", "4i", 0, 0.1805, 0], ["Al", "4j", 0, 0.413, 0.5], ["B", "4j", 0, 0.2774, 0.5]], "relaxed_in": "r²SCAN", "starting_structure": "a calculated one from the Alexandria database", "slab": {"atoms": 56, "thickness_A": 16.9, "surface_cell": {"a": 2.96, "b": 12.21, "gamma": 90.0}}}, "ground_state": {"method": "r²SCAN", "program": "dft", "energy_above_hull_meV_per_atom": 33, "magnetic_order": "antiferromagnetic"}, "notes_on_the_results": {"notes": ["Another cut of this face gives 1.89 J/m², as the mean of its two sides.", "Another cut of this face gives 1.8 J/m²."]}, "run_times": {"this_property": ["The learned potential PET-OMat, first guess at the structure, which DFT may not use (14 atoms): 8 s on 4 vCPUs (AMD EPYC).", "The learned potential PET-OMat, screening and relaxations of candidate slabs, 4 runs: from 67 s (at most 96 atoms, 1 face) to 2.5 min (at most 96 atoms, 11 faces) on 16 vCPUs, summing to 7.2 min.", "r²SCAN relaxation in a fixed cell, 6 runs (spin-polarised, cell with vacuum): from 43 s (28 atoms, 78 k-points, 4 steps) to 2.5 min (84 atoms, 26 k-points, 6 steps) on 16 vCPUs (AMD EPYC), summing to 9.8 min.", "r²SCAN single point, 11 runs (spin-polarised): from 33 s (14 atoms, 1,368 k-points) to 2.6 min (84 atoms, 57 k-points, cell with vacuum) on 16 vCPUs (AMD EPYC), summing to 17 min.", "Together these used 9.0 vCPU-hours.", "These runs were for 6 cuts of its faces together."]}}